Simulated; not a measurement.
{"formula": "HgAl2S4", "space_group": "I-4", "property": "elastic stiffness", "method": {"name": "r²SCAN, from the stresses under strains of about 1% with the atoms relaxed, at 0 K", "program": "dft", "known_error": "In our tests of r²SCAN on semiconductors and insulators without moments, the bulk modulus was typically 6% from the measured one (167 crystals), and the shear modulus 4%, mostly too high (57)."}, "notes": ["The constants are the independent ones, in Voigt's notation, with x along a and y in the plane of a and b.", "The first three moduli are a polycrystal's, as Hill's means of Reuss's and Voigt's bounds, and they give the sound speeds and the Debye temperature. The hydrostatic bulk modulus is a single crystal's, in the limit of zero pressure. The minimum conductivity is Cahill's estimate of what vibrations alone would carry in the same solid fully disordered, at high temperature, and isn't the crystal's.", "An elastically stable crystal can still have unstable vibrations.", "The values leave out spin–orbit coupling.", "The remaining notes are on the crystal's structure and ground state.", "The gap in r²SCAN is typically 20 to 30% too narrow, by our tests."], "structure": {"cell": {"a": 5.581, "c": 10.233}, "sites": [["Hg", "2a", 0, 0, 0], ["Al", "2b", 0, 0, 0.5], ["Al", "2c", 0, 0.5, 0.25], ["S", "8g", 0.2331, 0.2199, 0.6352]], "relaxed_in": "r²SCAN", "starting_structure": "a measured one from the Crystallography Open Database"}, "values": {"bulk_modulus_GPa": 43.7, "shear_modulus_GPa": 23.3, "young_modulus_GPa": 59.3, "poisson_ratio": 0.27, "elastically_stable": true, "elastic_constants_GPa": {"C11": 62.6, "C12": 29.7, "C13": 36.6, "C33": 63.2, "C44": 33.5, "C66": 31.5, "C16": 1.5}, "density_g_per_cm3": 3.99, "hydrostatic_bulk_modulus_GPa": 43.7, "bulk_modulus_bounds_GPa": [43.7, 43.8], "shear_modulus_bounds_GPa": [21.2, 25.4], "universal_anisotropy_index": 1.0, "bulk_over_shear_modulus": 1.88, "young_moduli_along_x_y_z_GPa": [39.6, 39.6, 34.2], "linear_compressibilities_along_x_y_z_per_TPa": [8.43, 8.43, 6.06], "longitudinal_sound_speed_km_per_s": 4.33, "transverse_sound_speed_km_per_s": 2.42, "mean_sound_speed_km_per_s": 2.69, "debye_temperature_K": 283, "minimum_lattice_thermal_conductivity_W_per_m_K": 0.63}, "measured": ["Measured: density 4.11 g/cm³ (tetragonal, chalcopyrite type, X-ray density).", "Measured: density 4 g/cm³."], "ground_state": {"method": "r²SCAN", "program": "dft", "energy_above_hull_meV_per_atom": 0, "magnetic_order": "none"}, "notes_on_the_results": {"notes": ["The remaining notes are on the crystal's structure and ground state.", "An estimate puts this formula's other structure higher. It rests on a stored DFT result in the DFT code's r²SCAN+rVV10, shifted by a fit to the scale of the DFT code's r²SCAN. Only the shift depends on a structure that a learned potential relaxed."]}, "run_times": {"this_property": ["r²SCAN relaxation in a fixed cell for the elastic constants, 5 runs (7 atoms, 128 k-points): from 10 s (2 steps) to 61 s (5 steps) on 4 vCPUs, summing to 2.4 min."]}}